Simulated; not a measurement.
{"formula": "LaGaO3", "space_group": "Pnma", "property": "the elastic constants, and the bulk, shear and Young's moduli", "method": {"name": "small strains, starting from the crystal as relaxed in LAK", "program": "VASP 6.6.1", "run_in": "LAK", "as_run": ["VASP strained the relaxed crystal, in LAK."], "in_general": "The cell is strained slightly along each independent direction, its atoms are relaxed, and the elastic constants are read from the stresses, in the ground state's own method and magnetic order. The moduli are Hill's means for a dense polycrystal at 0 K. They say how a perfect crystal gives at first, and nothing of when it yields or breaks. Our DFT code, VASP or ABINIT gives the forces and stresses, and our own scripts fit the constants to them. Outside our DFT code they also relax the atoms, and they correct VASP's stress for its cutoff."}, "notes": ["VASP strained the relaxed crystal, in LAK."], "structure": {"cell": {"a": 5.561, "b": 7.875, "c": 5.569}, "sites": [["La", "4c", 0.0221, 0.25, 0.4945], ["Ga", "4a", 0, 0, 0], ["O", "4c", -0.0103, 0.25, 0.9283], ["O", "8d", 0.223, 0.5383, 0.7237]], "relaxed_in": "LAK", "starting_structure": "a measured one from the Crystallography Open Database"}, "values": {"bulk_modulus_in_GPa": 172, "shear_modulus_in_GPa": 88, "Young's_modulus_in_GPa": 227}, "notes_on_the_results": {"notes": ["Elastic constants in GPa (atoms relaxed under strains of about 1%, x along a and y in the plane of a and b): C₁₁ = 274, C₁₂ = 108, C₁₃ = 106, C₂₂ = 256, C₂₃ = 140, C₃₃ = 320, C₄₄ = 102, C₅₅ = 75.7, C₆₆ = 106.", "A polycrystal, by Hill's mean: bulk modulus 172 GPa, shear modulus 88.5 GPa, Young's modulus 227 GPa, Poisson's ratio 0.28."]}, "run_times": {"this_calculation": ["The learned potential PET-OMat, finite-difference Hessian to precondition DFT's relaxation, 7 runs (20 atoms): 9 to 11 s each on 4 vCPUs (AMD EPYC), summing to 71 s.", "VASP, LAK relaxation in a fixed cell for the elastic constants, 7 runs (20 atoms, 72 k-points): from 24 min (4 steps) to 5.4 h (19 steps) on 16 vCPUs, summing to 15 h.", "Together these used 247 vCPU-hours."]}}